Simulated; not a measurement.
{"formula": "NaBiSe2", "space_group": "R-3m", "property": "orbital make-up of the electronic states", "method": {"name": "r²SCAN+rVV10, with Löwdin's projections of the states", "program": "our DFT code", "known_error": "In our tests on 61 crystals, our DFT code and VASP agreed within 0.05 eV on a centre and 1 point on a share nine times in ten, but another choice of orbitals often changes a share by 10 to 60% of itself, and typically moves a centre by 0.1 eV, or by 0.3 for an early metal's d and 0.7 for a metal's p."}, "notes": ["Our DFT code projects the states on free atoms' orbitals, made orthogonal by Löwdin's method, and our own script averages over energy, so counts and shares are approximate.", "A shell's centre is the mean energy of the middle 80% of its filled states, over all its element's atoms, and its marks are the means around their 10% and 90% points. Its count includes its share of the bonds, so a formally empty shell has one too.", "Energies are from the valence-band top, and states are counted down to −17 eV. A shell may have gaps between its marks, so its centre is a mean and needn't be a level. Weight in a distant band can pull a mark far out, and the centre too.", "The shares of the highest filled and the lowest empty state are means over any states that are degenerate with them. Those within 0.3 eV can differ, since a flatter band nearby can outweigh that state.", "The rest of the states lies in shells that aren't named, such as most elements' outer s, or in no orbital, as between the atoms. Most metals' empty p shells aren't projected on, so their neighbours' counts and shares take in part of that weight.", "These states are calculated without spin–orbit coupling, which would split Bi 6p and Se 4p.", "The remaining notes are on the crystal's structure and ground state.", "Without spin–orbit coupling, the gap in r²SCAN+rVV10 of a compound of Pb, Bi or Po can be far wider than the real one, as it is in PbTe and Bi₂Te₃.", "With spin–orbit coupling a gap in r²SCAN+rVV10 is usually too narrow, so it needn't be nearer the real one than the gap without."], "caution": "The crystal's structure or ground state is in some doubt; see the notes after the results.", "values": {"filled_shells": {"Bi 6s": {"electrons_per_atom": 2.0, "centre_eV": -9.84, "lower_mark_eV": -13.1, "upper_mark_eV": -3.0}, "Bi 6p": {"electrons_per_atom": 2.3, "centre_eV": null, "lower_mark_eV": null, "upper_mark_eV": -1.9}, "Se 4p": {"electrons_per_atom": 4.8, "centre_eV": -1.77, "lower_mark_eV": -3.9, "upper_mark_eV": -0.4}}, "shares_within_0.3_eV_of_the_valence_band_top_percent": {"Se 4p": 86, "Bi 6s": 11, "Bi 6p": 1, "the rest": 2}, "shares_within_0.3_eV_of_the_conduction_band_bottom_percent": {"Bi 6p": 64, "Se 4p": 10, "the rest": 25}, "shares_of_the_highest_filled_state_percent": {"Se 4p": 85, "Bi 6s": 13, "the rest": 2}, "shares_of_the_lowest_empty_state_percent": {"Bi 6p": 68, "Se 4p": 2, "the rest": 31}}, "structure": {"cell": {"a": 4.177, "c": 20.964}, "sites": [["Na", "3a", 0, 0, 0], ["Bi", "3b", 0, 0, 0.5], ["Se", "6c", 0, 0, 0.2475]], "relaxed_in": "r²SCAN+rVV10", "starting_structure": "a calculated one from the Materials Project"}, "ground_state": {"method": "r²SCAN+rVV10", "program": "our DFT code", "energy_above_hull_meV_per_atom": 0, "magnetic_order": "none"}, "notes_on_the_results": {"notes": ["Part of Bi 6p lies far down, among the s bands, which pull its lower mark down to −10.4 eV, and can pull its centre too, which comes out at −3.65 eV, so neither is given as a value.", "The remaining notes are on the crystal's structure and ground state.", "Learned potentials relaxed some other structures of this formula and put them higher, and DFT didn't calculate them, so one may still be lower."]}, "run_times": {"this_property": ["Our DFT code, r²SCAN+rVV10 single point with density of states (4 atoms, 7×7×7 k-mesh, 16×16×16 k-mesh for the density of states): 7 s on 16 vCPUs (AMD EPYC)."]}}